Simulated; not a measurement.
{"formula": "Sb2PoSe2", "space_group": "R3m", "property": "Mössbauer parameters", "of": {"nucleus": "121Sb"}, "method": {"name": "r²SCAN+rVV10", "program": "dft", "known_error": "In our tests its isomer shifts missed 16 measured ones by 0.5 mm/s on average, and its quadrupole couplings missed 83 measured ones of various elements, three of them Sb's, by 10% in the median."}, "notes": ["The parameters are for atoms at rest. Velocities are for the γ ray of 37.13 keV. The coupling is eQVzz, for the ground level's tabulated quadrupole moment Q of −543 mb (Stone, IAEA, INDC(NDS)-0833, 2021). A site's number counts its element's sites in the structure's order.", "The isomer shift is against InSb, from the density at the nucleus by a straight line that is fitted to the measured shifts of 16 sites. In our tests that line put InSb itself at +0.47 mm/s, and not at zero. How well it ranks similar crystals hasn't been tested.", "Spin–orbit coupling is left out, which can move the gradients at and beside Sb and Po. In our tests it moved some heavy elements' by next to nothing, and Bi's in Bi₂Se₃ by over half.", "The remaining notes are on the crystal's structure and ground state.", "Rough estimates, from structures that learned potentials relaxed, put some other structures of this formula higher, and DFT didn't calculate them.", "Nearly all the compounds of Po from which the hull is built are copies of like elements' compounds, so a missing competing phase is likelier than usual.", "Without spin–orbit coupling, the gap in r²SCAN+rVV10 of a compound of Pb, Bi or Po can be far wider than the real one, as it is in PbTe and Bi₂Te₃.", "With spin–orbit coupling a gap in r²SCAN+rVV10 is usually too narrow, so it needn't be nearer the real one than the gap without."], "structure": {"cell": {"a": 4.158, "c": 29.439}, "sites": [["Sb", "3a", 0, 0, 0], ["Sb", "3a", 0, 0, 0.2099], ["Po", "3a", 0, 0, 0.396], ["Se", "3a", 0, 0, 0.6028], ["Se", "3a", 0, 0, 0.8256]], "relaxed_in": "r²SCAN+rVV10", "starting_structure": "a guess, made by putting other elements into another crystal's structure, with its cell estimated from like compounds, by learned potentials and a fit to DFT's volumes"}, "values": {"sites": {"Sb1": {"isomer_shift_mm_per_s": -5.91, "quadrupole_coupling_mm_per_s": -0.42, "Vzz_1e21_V_per_m2": 0.95, "asymmetry": 0, "Vzz_axis": "along c"}, "Sb2": {"isomer_shift_mm_per_s": -7.38, "quadrupole_coupling_mm_per_s": 0.48, "Vzz_1e21_V_per_m2": -1.09, "asymmetry": 0, "Vzz_axis": "along c"}}, "mean_isomer_shift_mm_per_s": -6.64}, "ground_state": {"method": "r²SCAN+rVV10", "program": "dft", "energy_above_hull_meV_per_atom": 6, "magnetic_order": "none"}, "notes_on_the_results": {"notes": ["By Löwdin's projections, Sb1's valence shell holds 1.92 s and 2.77 p electrons, of which the p orbital along the axis of Vzz holds 0.92 electrons, and the two across it 0.93 each on average; Sb2's valence shell holds 1.94 s and 2.46 p electrons, of which the p orbital along the axis of Vzz holds 0.83 electrons, and the two across it 0.82 each on average. These counts move charge from anions to cations, so they compare only between sites with like neighbours, and to about 0.03 electron. In our tests an imbalance of under 0.2 electron followed the gradient poorly. In a few test crystals an s electron was worth about −19 mm/s of shift, and a p electron +1."]}, "run_times": {"this_property": ["r²SCAN+rVV10 single point with electric field gradients (5 atoms, 338 k-points): 27 s on 4 vCPUs (Intel Xeon).", "r²SCAN+rVV10 single point (5 atoms, 338 k-points): 38 s on 4 vCPUs (Intel Xeon).", "Together these used 4.3 vCPU-minutes."]}}